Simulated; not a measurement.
{"formula": "La4In3Ga", "space_group": "P4/mmm", "property": "electric field gradients and quadrupole couplings", "method": {"name": "r²SCAN", "program": "dft", "known_error": "In our tests on 74 crystals, 83 quadrupole couplings of various elements lay typically 10% from the measured ones, and within 25% four times in five, though small ones can be far off."}, "notes": ["The gradients are for atoms at rest. Vzz is the tensor's principal value of largest size. A coupling is the size of eQVzz/h, for the isotope's tabulated quadrupole moment Q (Stone, IAEA, INDC(NDS)-0833, 2021). A site's number counts its element's sites in the structure's order.", "Spin–orbit coupling is left out, which can move the gradients at and beside In. In our tests it moved some heavy elements' by next to nothing, and Bi's in Bi₂Se₃ by over half."], "caution": "Some of these results are doubtful; see the notes after them.", "structure": {"cell": {"a": 3.89, "c": 15.821}, "sites": [["La", "2g", 0, 0, 0.1289], ["La", "2g", 0, 0, 0.3853], ["In", "1c", 0.5, 0.5, 0], ["In", "2h", 0.5, 0.5, 0.2567], ["Ga", "1d", 0.5, 0.5, 0.5]], "relaxed_in": "r²SCAN", "starting_structure": "a calculated one from the Alexandria database"}, "values": {"sites": {"La1": {"Vzz_1e21_V_per_m2": -1.04, "asymmetry": 0.0, "isotope": "139La", "quadrupole_coupling_size_MHz": 5.16, "highest_NQR_line_MHz": 1.11}, "La2": {"Vzz_1e21_V_per_m2": 1.56, "asymmetry": 0.0, "isotope": "139La", "quadrupole_coupling_size_MHz": 7.76, "highest_NQR_line_MHz": 1.66}, "In1": {"Vzz_1e21_V_per_m2": -1.76, "asymmetry": 0.0, "isotope": "115In", "quadrupole_coupling_size_MHz": 32.9, "highest_NQR_line_MHz": 5.49}, "In2": {"Vzz_1e21_V_per_m2": -0.47, "asymmetry": 0.0, "isotope": "115In", "quadrupole_coupling_size_MHz": 8.69, "highest_NQR_line_MHz": 1.45}, "Ga": {"Vzz_1e21_V_per_m2": 0.33, "asymmetry": 0.0, "Vzz_axis": "along c", "isotope": "69Ga", "quadrupole_coupling_size_MHz": 1.35, "highest_NQR_line_MHz": 0.675}}}, "ground_state": {"method": "r²SCAN", "program": "dft", "energy_above_hull_meV_per_atom": 35, "magnetic_order": "none"}, "notes_on_the_results": {"notes": ["At Ga, a coarser mesh of k-points changes the gradient by 14%.", "By Löwdin's projections, Ga's p orbital along the axis of Vzz holds 0.72 electrons, and the two across it 0.71 each on average. These counts move charge from anions to cations, so they compare only between sites with like neighbours, and to about 0.03 electron. In our tests an imbalance of under 0.2 electron followed the gradient poorly.", "At La1, La2, In1 and In2, a coarser mesh of k-points may change the gradient by up to a quarter, or by 0.04 × 10²¹ V/m² where it is small.", "The remaining notes are on the crystal's structure and ground state.", "Another structure of this formula, one built by analogy with a form of La₄GaSi₃, in space group Pmm2, lies 5 meV per atom below the crystal."]}, "run_times": {"this_property": ["r²SCAN single point with electric field gradients (8 atoms, 1,734 k-points): 19 s on 16 vCPUs (AMD EPYC).", "r²SCAN single point with electric field gradients (8 atoms, 768 k-points): 26 s on 4 vCPUs (AMD EPYC).", "r²SCAN single point (8 atoms, 392 k-points): 28 s on 4 vCPUs (AMD EPYC).", "Together these used 8.7 vCPU-minutes."]}}